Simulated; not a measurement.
{"formula": "CuNiPtS4", "space_group": "Imma", "property": "magnetic ground state among collinear orders", "method": {"name": "r²SCAN", "program": "dft", "known_error": "On metals of V to Ni other than oxides and halides in our tests, it told rightly whether a magnet has a net moment or is an antiferromagnet in 82 of 96, made strong magnets' net moments 14% too large on average, and gave moments to 13 of 22 that have no magnetic order. Its competing phases and elements may have used any of our builds. Put on one zero, their energies agreed within 0.13 meV per atom in nine of ten, but about one magnetic run in fifty ended in another state."}, "notes": ["The moments are spins alone, and a site's is that within a sphere whose radius is about 0.4 of its atom's shortest bond.", "A label such as S2 counts that element's sites, in the structure's order.", "The values with spin–orbit coupling rest on a further run, with no atom moved and the spins started along c. All the others leave it out.", "The polarisation is averaged over about 0.1 eV.", "Without a U, r²SCAN can turn an insulating sulfide or selenide with moments into a metal, as r²SCAN did GaV₄S₈ in our tests, though most such metals had no gap in HSE06 either.", "r²SCAN can give a metal moments that are too large, or that the real one lacks, and can choose the wrong order."], "caution": "Some of these results are doubtful; see the notes after them.", "values": {"magnetic_order": "ferromagnetic", "kind_of_order_is_decided_in_this_method": true, "net_moment_μB_per_formula_unit": 1.0, "magnetisation_T": 0.1, "site_moments_μB": {"Cu": -0.03, "Ni": 0.9, "S2": 0.04}, "spin_polarisation_at_fermi_level_percent": 100, "whole_band_gap_of_the_insulating_spin_eV": 0.65, "with_spin_orbit": {"sizes_of_spin_moments_μB": {"Ni": 0.9}, "net_spin_moment_μB_per_formula_unit": 1.0}, "without_it_on_the_same_k_points": {"sizes_of_spin_moments_μB": {"Ni": 0.9}, "net_spin_moment_μB_per_formula_unit": 1.0}, "list_of_orders": [{"order": "parallel spins", "energy_meV_per_magnetic_atom": 0}, {"order": "spins opposed in none of the Ni–Ni pairs at 3.38 Å and 1/4 at 6.06 Å", "energy_meV_per_magnetic_atom": 17.3}, {"order": "spins opposed in all of the Ni–Ni pairs at 3.38 Å and all at 6.06 Å", "energy_meV_per_magnetic_atom": 21}, {"order": "spins opposed in half of the Ni–Ni pairs at 3.38 Å and half at 6.06 Å", "energy_meV_per_magnetic_atom": 32}]}, "structure": {"cell": {"a": 6.77, "b": 6.975, "c": 9.921}, "sites": [["Cu", "4e", 0, 0.25, 0.6383], ["Ni", "4c", 0.25, 0.25, 0.25], ["Pt", "4a", 0, 0, 0], ["S", "8h", 0, 0.0246, 0.2395], ["S", "8i", 0.2384, 0.25, 0.0098]], "relaxed_in": "r²SCAN", "starting_structure": "a calculated one from the Alexandria database"}, "ground_state": {"method": "r²SCAN", "program": "dft", "energy_above_hull_meV_per_atom": 0}, "notes_on_the_results": {"notes": ["By their coarse meshes of k-points, the list's energies can be several meV off.", "This is the lowest state found from ten collinear starts. The list's distances and energies, per Ni, are from rougher runs with fewer k-points, on the structure relaxed from parallel spins. With the two compared states relaxed and with the full k-points, the best other state of short period (spins opposed in all of the pairs at 3.38 Å and all at 6.06 Å) lies 19.5 meV per Ni higher. An order that turns over less often, as with two layers up and two down, or unevenly, as with one spin in four, lies closer to parallel spins, at +16.2 meV per Ni with the full k-points, but isn't counted as the best other state. The list leaves out further states, from +42 up.", "It is a half-metal, with its gap in the minority spin."]}}